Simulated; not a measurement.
{"formula": "NaLiRhCl6", "space_group": "P-31c", "property": "orbital make-up of the electronic states", "method": {"name": "r²SCAN, with Löwdin's projections of the states", "program": "our DFT code", "known_error": "In our tests on 61 crystals, our DFT code and VASP agreed within 0.05 eV on a centre and 1 point on a share nine times in ten, but another choice of orbitals often changes a share by 10 to 60% of itself, and typically moves a centre by 0.1 eV, or by 0.3 for an early metal's d and 0.7 for a metal's p."}, "notes": ["Our DFT code projects the states on free atoms' orbitals, made orthogonal by Löwdin's method, and our own script averages over energy, so counts and shares are approximate.", "A shell's centre is the mean energy of the middle 80% of its filled states, over all its element's atoms, and its marks are the means around their 10% and 90% points. Its count includes its share of the bonds, so a formally empty shell has one too.", "Energies are from the Fermi level, and states are counted down to −12 eV, or −17 for Cl 3p. A shell may have gaps between its marks, so its centre is a mean and needn't be a level. Weight in a distant band can pull a mark far out, and the centre too.", "Densities of states are of both spins, and are converged to about 5%, except beside narrow peaks and in dips. Those at the Fermi level are averaged over about 0.1 eV, so beside a steep edge they take in its tail.", "The rest of the states lies in shells that aren't named, such as most elements' outer s, or in no orbital, as between the atoms. Most metals' empty p shells aren't projected on, so their neighbours' counts and shares take in part of that weight.", "The remaining notes are on the crystal's structure and ground state.", "Without a U, r²SCAN can turn an insulating oxide or halide with moments into a metal.", "r²SCAN can give a metal moments that are too large, or that the real one lacks, and can choose the wrong order."], "caution": "The crystal's structure or ground state is in some doubt; see the notes after the results.", "structure": {"cell": {"a": 6.308, "c": 11.715}, "sites": [["Na", "2b", 0, 0, 0], ["Li", "2c", "1/3", "2/3", 0.25], ["Rh", "2d", "2/3", "1/3", 0.25], ["Cl", "12i", 0.0234, 0.3724, 0.6362]], "relaxed_in": "r²SCAN", "starting_structure": "a calculated one from the Alexandria database"}, "values": {"filled_shells": {"Rh 4d": {"electrons_per_atom": 7.4, "centre_eV": -2.81, "lower_mark_eV": -4.5, "upper_mark_eV": -0.2}, "Cl 3p": {"electrons_per_atom": 5.4, "centre_eV": -2.11, "lower_mark_eV": -4.2, "upper_mark_eV": -0.7}}, "states_at_the_fermi_level_per_eV_per_atom": 0.52, "mean_states_per_eV_per_atom_in_ranges_from_the_fermi_level": {"−1.5 to 0 eV": 1.16, "−0.3 to 0 eV": 0.76, "0 to 0.3 eV": 0.37, "0 to 1.5 eV": 0.075}, "shares_at_the_fermi_level_percent": {"Cl 3p": 52, "Rh 4d": 46, "the rest": 1}, "states_at_the_fermi_level_per_eV_per_atom_of_its_element": {"Rh 4d": 2.18, "Cl 3p": 0.41}}, "ground_state": {"method": "r²SCAN", "program": "our DFT code", "energy_above_hull_meV_per_atom": 45, "magnetic_order": "ferromagnetic"}, "notes_on_the_results": {"notes": ["Within 1.5 eV of the Fermi level the density of states, per eV and atom and averaged over about 0.1 eV, is highest (1.67) at the lower end of that range. Within 1.5 eV of the Fermi level it is lowest (0.000) at +1.15 eV.", "The remaining notes are on the crystal's structure and ground state.", "The Rh ions lie on a symmetry axis and, by a rough count from the net moment, may have their d level partly filled. Uniform strains that split it led to no clearly lower state, but no run started from a Jahn–Teller distortion that alternates from ion to ion. So r²SCAN could have missed a gap that needs such a distortion, or an order of the orbitals or charges.", "The ground state leaves out spin–orbit coupling, which is strong on Rh, and can change or remove the moments, and with them the order and any gap."]}, "run_times": {"this_property": ["Our DFT code, r²SCAN single point with density of states (18 atoms, 147 k-points, 864-point k-mesh for the density of states, spin-polarised): 75 s on 16 vCPUs (Intel Xeon)."]}}